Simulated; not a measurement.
{"formula": "ZrNiSn", "space_group": "F-43m", "property": "point defect", "of": {"defect": "N on Sn's site"}, "method": {"name": "HSE06 supercell at one k-point, with the atoms held where r²SCAN left them after a search in PBEsol, and corrected for its size", "program": "VASP 6.6.1, with our DFT code for the band gap and the permittivities, our DFT code for the step to the valence-band top, and pydefect 0.10.1 for the correction", "known_error": "Twenty donors' levels were 0.13 eV from measured ones on average, but the eight deeper than 0.1 eV were 0.3 off and the worst 1.2. Any check of this hybrid's levels against measurement, here or in the notes, used r²SCAN's step from the supercell's highest filled level to the valence-band top. None was repeated with the hybrid's own step, which is used here. That step is calculated in our DFT code, and is taken to be the same in VASP."}, "notes": ["Only the nearest neighbours are listed, so longer bonds may be left out.", "The remaining notes are on the crystal's structure and ground state.", "In an intermetallic compound, boride, carbide or silicide of a transition metal, the gap in r²SCAN can be too wide as well as too narrow."], "caution": "Some of these results are doubtful; see the notes after them.", "values": {"host_band_gap_eV": 0.58, "stable_charges": [1, 0], "further_charges_may_be_stable": true, "transition_levels": [{"charges": "+1/0", "above_valence_band_eV": 0.18, "below_conduction_band_eV": 0.4}]}, "structure": {"cell": {"a": 6.114}, "sites": [["Zr", "4a", 0, 0, 0], ["Ni", "4c", 0.25, 0.25, 0.25], ["Sn", "4b", 0.5, 0.5, 0.5]], "relaxed_in": "r²SCAN", "starting_structure": "a calculated one from the Materials Project"}, "ground_state": {"method": "r²SCAN", "program": "our DFT code", "energy_above_hull_meV_per_atom": 0, "magnetic_order": "none"}, "notes_on_the_results": {"notes": ["Charges from +1 to −3 were calculated, in a supercell of 48 atoms whose images lie 10.6 Å apart. There, at one mean-value k-point, away from Γ, VASP relaxed 22 defect structures with PBEsol, and then, with r²SCAN, the best at each charge that the defect held. A relaxation stops, often at its first step in the second functional, once it is predicted to gain under 4 meV more in the first or 8 meV in the second, and that gain is counted. One that runs out of steps may have up to 50 meV left. The size correction (after Kumagai and Oba) uses a static permittivity of 25.", "VASP then ran HSE06 on two of the defect's structures and on the perfect cell, with the atoms held. Those are the states that were stable in r²SCAN or might become so, and the hybrid hasn't tested any other charge. The valence-band top is the perfect cell's highest level, moved by HSE06's own step from its k-point to the true top, and the gap of 0.6 eV is HSE06's by our DFT code. These values leave out spin–orbit coupling, which hardly changes the ground state's gap. The step from the perfect cell's highest filled level to the valence-band top is 0.27 eV, by two HSE06 runs in our DFT code on r²SCAN's structures: the perfect supercell at its one k-point, and the crystal's own cell on a k-mesh. Having only one k-point shifts that level, usually downwards through the exact exchange, and counting the step from it cancels that error.", "As the Fermi level rises through the gap, the defect's charge goes from +1 to 0. (+1/0) lies 0.18 eV above the valence-band top and 0.40 eV below the conduction-band bottom. No negative state was found to be stable in the gap.", "Counting from the valence-band top, the study from r²SCAN's energies, in the same gap, has (+1/0) at 0.28 eV.", "At a charge of +1, it has 3 Zr at 2.20 to 2.44 Å and 3 Ni at 2.47 to 2.67 Å, where Sn had 4 Ni at 2.65 Å and 6 Zr at 3.06 Å (of which 3 Zr are now 3.72 to 3.85 Å away and 1 Ni is now 3.78 Å away), and lies 1.1 Å off the site. At a charge of 0, with one unpaired electron and 56% of the atoms' spin on four Zr, it has 1 Ni at 2.01 Å and 3 Zr at 2.15 to 2.24 Å, where Sn had 4 Ni at 2.65 Å and 6 Zr at 3.06 Å (of which 3 Zr are now 3.60 to 4.04 Å away and 3 Ni are now 2.94 to 3.91 Å away), and lies 1.2 Å off the site, and one Zr atom has moved 0.8 Å towards the defect's site.", "At a charge of −1 the extra electrons spread widely from each of the search's usual starting structures that settled in PBEsol, whose conduction band lies too low. So four distorted starting structures were relaxed again at a k-point where that band lies 0.55 eV higher. None gave a settled structure with those electrons localised in the gap. A DX centre isn't ruled out.", "The remaining notes are on the crystal's structure and ground state.", "Learned potentials relaxed some other structures of this formula and put them higher, and DFT didn't calculate them, so one may still be lower."]}, "run_times": {"this_property": ["Our DFT code, r²SCAN single point (3 atoms, 6×6×6 k-mesh): 6 s on 4 vCPUs (Intel Xeon Platinum 8259CL).", "Our DFT code, HSE06 single point with band energies (3 atoms, 7×7×7 k-mesh, bands at 2 k-points): 11 s on 16 vCPUs (AMD EPYC).", "Our DFT code, r²SCAN single point with band energies (3 atoms, 7×7×7 k-mesh, bands at 4 k-points): 3 s on 4 vCPUs (AMD EPYC 9R45).", "Our DFT code, r²SCAN DFPT Γ-point phonons, permittivity and Born charges with their ground state (3 atoms, 7×7×7 k-mesh, further k-points of its own for the field's response): 17 s on 4 vCPUs (Intel Xeon Platinum 8488C).", "pydefect, finite-size charge corrections, 25 runs: 2 to 4 s each on 4 vCPUs, summing to 65 s.", "Our DFT code, HSE06 single point of the perfect supercell for the step to the valence-band top (48 atoms, 1 k-point): 41 s on 16 vCPUs (Intel Xeon).", "Our DFT code, HSE06 single point with band edges for the step to the valence-band top (3 atoms, 392 k-points): 21 s on 16 vCPUs (Intel Xeon).", "Its runs, timed or not, include those on the perfect crystal, and the semilocal search for the defect's structures."]}}